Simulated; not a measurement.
{"formula": "DyTaO4", "space_group": "C2/c", "property": "electronic permittivity and Born charges", "method": {"name": "HSE06 perturbation theory, with the ions held, on the structure from r²SCAN", "program": "our DFT code", "known_error": "In our tests of HSE06 on 19 crystals without moments, the electronic permittivity was typically 2% from the measured one, and at worst 35% too low, but no tested crystal had 4f in the core."}, "notes": ["The indices and the reflectance, at normal incidence, hold well below the gap and above the vibrations, and the polarisability is by Clausius and Mossotti's relation. A single permittivity is a mean over directions, and the single index and the reflectance follow from the mean electronic permittivity. The principal indices are listed lowest first, and the birefringence is their spread.", "Tensors have x along a and y in the plane of a and b, and a Born tensor is that of the atom at its site's listed position, with a row for each direction of the field. An element's sites are numbered in the structure's order.", "The structure's stability wasn't tested in HSE06.", "The values leave out spin–orbit coupling.", "The remaining notes are on the crystal's structure and ground state.", "Dy is calculated as trivalent, with its 4f electrons held in the core, so their moment and levels are left out. Its PAW file is pslibrary's, regenerated with an added f projector that was set by agreement with VASP.", "The gap in r²SCAN is usually too narrow, but the 4f levels that are left out, above all Pr's and Tb's, can really lie inside a wide gap, and make the real one narrower still.", "The ground state's values with spin–orbit coupling are our DFT code's without it, plus the changes that VASP finds in r²SCAN, since our DFT code can't add it with our PAW files that hold 4f electrons in the core."], "structure": {"cell": {"a": 6.985, "b": 10.946, "c": 5.058, "beta": 130.72}, "sites": [["Dy", "4e", 0, 0.1312, 0.25], ["Ta", "4e", 0, 0.6022, 0.25], ["O", "8f", 0.1576, 0.2899, 0.6603], ["O", "8f", 0.2432, 0.4686, 0.2117]], "relaxed_in": "r²SCAN", "starting_structure": "a calculated one from the Materials Project"}, "values": {"electronic_permittivity": 4.1, "refractive_index": 2.03, "principal_refractive_indices": [1.985, 1.997, 2.094], "birefringence": 0.109, "reflectance_below_the_gap": 0.115, "electronic_polarisability_Å3_per_formula_unit": 8.9, "electronic_permittivity_tensor": [[4.24, 0, -0.21], [0, 3.99, 0], [-0.21, 0, 4.08]], "born_charges_e": [{"site": "Dy", "mean": 4.16, "tensor": [[4.4, 0, 0.04], [0, 3.87, 0], [0.37, 0, 4.21]]}, {"site": "Ta", "mean": 5.54, "tensor": [[5.81, 0, -0.82], [0, 5.41, 0], [-1.2, 0, 5.4]]}, {"site": "O1", "mean": -2.43, "tensor": [[-3.2, 0.93, 0.33], [0.92, -2.53, -0.54], [0.37, -0.47, -1.55]]}, {"site": "O2", "mean": -2.42, "tensor": [[-1.91, 0.2, 0.06], [0.14, -2.11, -0.5], [0.04, -0.58, -3.26]]}]}, "measured": ["Measured on DyTaO4 (M'-type fergusonite, P2/a, P2/c): electronic permittivity 4.66 (ceramic, 300 K, infrared reflectivity fit)."], "ground_state": {"method": "r²SCAN", "program": "our DFT code", "energy_above_hull_meV_per_atom": 0, "magnetic_order_without_4f_moments": "none"}, "notes_on_the_results": {"notes": ["The field's first k-mesh was too coarse, so HSE06's response is from a finer one."]}, "run_times": {"this_property": ["Our DFT code, HSE06 single point (12 atoms, 3×3×3 k-mesh): 26 s on 16 vCPUs (AMD EPYC).", "Our DFT code, HSE06 DFPT permittivity and Born charges with their ground state, 2 runs (12 atoms): 3.5 min (3×3×3 k-mesh) and 7.1 min (75 k-points) on 16 vCPUs (AMD EPYC).", "Together these used 2.9 vCPU-hours."]}}